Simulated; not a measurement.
{"formula": "Ba(ClO3)2·H2O", "space_group": "C2/c", "property": "point defect", "of": {"defect": "H vacancy"}, "method": {"name": "r²SCAN supercell at one k-point, searched from several starting structures in PBEsol, corrected for its size, and set against HSE06's band edges", "program": "VASP 6.6.1, with our DFT code for the band edges and the permittivity, and pydefect 0.10.1 for the correction"}, "notes": ["Charges from +3 to −1 were calculated, in a supercell of 96 atoms whose images lie 11.9 Å apart. There, at one mean-value k-point, away from Γ, VASP relaxed nine defect structures with PBEsol, and then, with r²SCAN, the best at each charge that the defect held. A relaxation stops, often at its first step in the second functional, once it is predicted to gain under 4 meV more in the first or 8 meV in the second, and that gain is counted. One that runs out of steps may have up to 50 meV left. The size correction (after Kumagai and Oba) uses a static permittivity of 6.2 to 7.9 by axis.", "The remaining notes are on the crystal's structure and ground state.", "The gap in r²SCAN is typically 20 to 30% too narrow, by our tests."], "caution": "Some of these results are doubtful; see the notes after them.", "values": {"host_band_gap_eV": 7.1, "stable_charges": [1, 0, -1], "transition_levels": [{"charges": "+1/0", "above_valence_band_eV": 1.36, "below_conduction_band_eV": 5.74}, {"charges": "0/-1", "above_valence_band_eV": 3.01, "below_conduction_band_eV": 4.09}], "formation_energy_with_fermi_level_at_valence_band_top_eV": {"+1": 0.21, "0": 1.56, "-1": 4.58}, "formation_energy_with_fermi_level_in_mid_gap_eV": 1.03, "growth_for_these_energies": {"chemical_potentials_from_elements_at_0_K_eV": {"H": -1.59}, "in_equilibrium_with": ["the phases into which the crystal would decompose, in its place", "solid BaCl₂ from the Materials Project", "solid BaCl₂·2H₂O from the Materials Project", "solid Ba(OH)Cl·2H₂O from the Materials Project"]}, "unpaired_electrons": {"+1": 0, "0": 1, "-1": 0}, "capture_of_a_carrier": {"charge_before": 0, "captures": "electron", "zero_phonon_line_eV": 4.09, "relaxation_energy_eV": 1.51, "mean_phonon_energy_meV": 82, "huang_rhys_factor": null, "classical_barrier_to_nonradiative_capture_eV": 1.1, "emission_peak_if_radiative_eV": 2.58, "emission_width_at_300_K_eV": 0.87}}, "structure": {"cell": {"a": 12.572, "b": 7.858, "c": 8.922, "beta": 131.6}, "sites": [["Ba", "4e", 0, 0.1441, 0.25], ["H", "8f", 0.0419, 0.2715, 0.8651], ["Cl", "8f", 0.1953, 0.4755, 0.6928], ["O", "4e", 0, 0.8008, 0.25], ["O", "8f", 0.1153, 0.3605, 0.1191], ["O", "8f", 0.1523, 0.0174, 0.6364], ["O", "8f", 0.191, 0.4106, 0.5306]], "relaxed_in": "r²SCAN", "starting_structure": "a measured one from the Crystallography Open Database"}, "ground_state": {"method": "r²SCAN", "program": "our DFT code", "energy_above_hull_meV_per_atom": 97, "magnetic_order": "none"}, "notes_on_the_results": {"notes": ["Aligned by the mean electrostatic potential, HSE06's valence-band top lies 0.79 eV below r²SCAN's, and its conduction-band bottom 0.47 eV above r²SCAN's, whose gap is 5.84 eV with the supercell's settings. Unless it is said below, a deep level stays put while those edges move, so its depth changes by that edge's shift.", "At a charge of −1, its nearest O (at first 0.97 Å away) moves about 0.25 Å outwards. At a charge of 0, with one unpaired electron and 87% of the atoms' spin on one O, one O atom nearby moves 1.1 Å away from the site, and then has 1 H at 0.99 Å. At a charge of +1, one O atom nearby moves 1.3 Å away from the site, and then has 1 H at 1.00 Å.", "By these energies the crystal can't form from Cl₂, H₂ and O₂ at 1000 K and 1 bar (−1.20 eV for Cl, −0.71 eV for H and −1.10 eV for O), so, of the growths that its competing phases allow, the one that needs the least of those gases is taken, whether or not it is the best. These energies put the crystal 82 meV per atom above its competing phases of other formulas, so it is taken as level with them, which narrows the chemical potentials' range or fixes them.", "At a charge of 0 the defect can capture an electron from the conduction-band bottom, which frees 4.09 eV. The atoms then move, by 5.3 amu^½ Å in mass-weighted distance, and give 1.51 eV to phonons, so the emission peaks at 2.58 eV. Of that relaxation, 0.41 eV is the correction for the cell's size, mostly for the ions' polarisation beyond it. The motion and its forces are only those within the cell. By the forces that set off that motion, the phonons' mean energy is 82 meV, and so the Huang–Rhys factor is 18. That makes the band 0.83 eV wide at half its height in the cold, and 0.87 eV at 300 K. The two states' parabolas cross 1.1 eV up, which is the classical barrier to capture without light. Any error in HSE06's gap passes into these energies. Stiff modes rule the phonons' mean energy, and far softer ones the atoms' motion, so that Huang–Rhys factor can't be trusted. The electron is taken from its band's edge, though by this method it first traps itself in this crystal, by 2.62 eV, which would lower the zero-phonon line by as much. In our tests in GaN, this method's emission peaks were 0.15 to 0.9 eV too low.", "With the Fermi level less than 2.52 eV below the conduction-band bottom its energy is below zero, so it would form until it had pushed the Fermi level back. No growth is in equilibrium with so unstable a crystal. Its own atoms' chemical potentials are on average 0.08 eV higher than those that are used, and one element's may be many times that, which would shift the formation energies, but not the levels.", "Only the nearest neighbours are listed, so longer bonds may be left out. HSE06 often makes so wide a gap too narrow, by a few tenths of an eV or, in the widest, by over 2 eV, so levels may lie further from one edge or both than is given, and one just inside the true gap may be missed. The edges' error also passes into the formation energies of charged states, and of those with a shallow or localised carrier."], "on_the_method": {"known_error": "This sort of defect wasn't checked systematically, but donors' levels deeper than 0.1 eV were 0.4 eV from measured ones on average, and anion vacancies' 0.6 eV; formation energies were 0.5 eV off for Schottky and Frenkel pairs, nearly all in halides, and a like calculation of neutral oxygen vacancies was 0.8 eV off."}}, "run_times": {"this_property": ["Our DFT code, r²SCAN single point (24 atoms, 3×3×3 k-mesh): 10 s on 4 vCPUs (Intel Xeon).", "Our DFT code, HSE06 single point with band energies (24 atoms, 16 k-points, bands at 4 k-points): 65 s on 16 vCPUs (AMD EPYC).", "Our DFT code, r²SCAN single point with band energies (24 atoms, 60 k-points, bands at 4 k-points): 9 s on 16 vCPUs (Intel Xeon).", "Our DFT code, r²SCAN DFPT Γ-point phonons, permittivity and Born charges with their ground state (24 atoms, 3×3×3 k-mesh, further k-points of its own for the field's response): 28 s on 16 vCPUs (AMD EPYC).", "pydefect, finite-size charge corrections, 10 runs: 2 s each on 4 vCPUs (AMD EPYC), summing to 20 s.", "Its runs, timed or not, include those on the perfect crystal, and any on an element, but not those behind its hull of competing phases."]}}